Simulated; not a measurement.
{"formula": "LiEu3O4", "space_group": "Pnma", "property": "Mössbauer parameters", "of": {"nucleus": "151Eu"}, "method": {"name": "r²SCAN", "program": "dft", "known_error": "In our tests its isomer shifts missed 26 measured ones by 1.3 mm/s on average, of a range of 14."}, "notes": ["The parameters are for atoms at rest. Velocities are for the γ ray of 21.54 keV. The coupling is eQVzz, for the ground level's tabulated quadrupole moment Q of +903 mb (Stone, IAEA, INDC(NDS)-0833, 2021). A site's number counts its element's sites in the structure's order.", "The isomer shift is against EuF₃, from the density at the nucleus by a straight line that is fitted to the measured shifts of 26 sites. It spreads the shifts of Eu(II) about half as widely again as they are measured. For Eu(III) it has held only in oxides and a fluoride. Beside Cl and Br, r²SCAN left that ion partly divalent, and its shift 4 mm/s too low. We haven't compared this nucleus's calculated couplings with measured ones.", "Spin–orbit coupling is left out, which can move the gradients at and beside Eu. In our tests it moved some heavy elements' by next to nothing, and Bi's in Bi₂Se₃ by over half.", "The gradients are those of the magnetic state, whose order, uneven filling of the orbitals or slight distortion can give a site a gradient or an asymmetry that the structure's symmetry forbids.", "In a metal, Eu that is really trivalent or of intermediate valence can come out too nearly divalent, with a shift that is several mm/s too low.", "The remaining notes are on the crystal's structure and ground state.", "r²SCAN can make the volume of a compound of divalent Eu 5% too small.", "r²SCAN can choose the wrong magnetic order in a metal."], "caution": "The crystal's structure or ground state is in some doubt; see the notes after the results.", "structure": {"cell": {"a": 11.367, "b": 3.447, "c": 11.62}, "sites": [["Li", "4c", 0.1531, 0.25, 0.0959], ["Eu", "4c", 0.1313, 0.25, 0.574], ["Eu", "4c", 0.3591, 0.25, 0.7969], ["Eu", "4c", 0.3991, 0.25, 0.3899], ["O", "4c", 0.022, 0.25, 0.3844], ["O", "4c", 0.2394, 0.25, 0.9614], ["O", "4c", 0.2693, 0.25, 0.2181], ["O", "4c", 0.4449, 0.25, 0.6059]], "relaxed_in": "r²SCAN", "starting_structure": "a measured one from the Crystallography Open Database"}, "values": {"sites": {"Eu1": {"isomer_shift_mm_per_s": -8.5, "quadrupole_coupling_mm_per_s": null}, "Eu2": {"isomer_shift_mm_per_s": -5.0, "quadrupole_coupling_mm_per_s": null}, "Eu3": {"isomer_shift_mm_per_s": -7.8, "quadrupole_coupling_mm_per_s": null}}, "mean_isomer_shift_mm_per_s": -7.1}, "ground_state": {"method": "r²SCAN", "program": "dft", "energy_above_hull_meV_per_atom": 0, "magnetic_order": "ferromagnetic"}, "notes_on_the_results": {"notes": ["At Eu1 the calculation gives a quadrupole coupling eQVzz of +8.42 mm/s, from Vzz = +6.70 at 63° to its shortest bond (to O) and η = 0.76, with Vzz in 10²¹ V/m².", "At Eu2 the calculation gives a quadrupole coupling eQVzz of −6.33 mm/s, from Vzz = −5.03 along c and η = 0.44, with Vzz in 10²¹ V/m².", "At Eu3 the calculation gives a quadrupole coupling eQVzz of −14.97 mm/s, from Vzz = −11.9 at 45° to its shortest bond (to O) and η = 0.83, with Vzz in 10²¹ V/m².", "No quadrupole coupling is given as a value, since the f shell isn't half full, and this calculation can't be relied on for which of its orbitals are filled.", "No hyperfine field is given, since in our tests at Eu and Gd its contact part was 3 to 8 times the whole measured field.", "The remaining notes are on the crystal's structure and ground state.", "Its Eu has a moment of about 6 μB, which marks it as trivalent, or nearly so. The real trivalent ion has no moment in its ground state, since its orbital moment, which is left out here, cancels its spin. r²SCAN also puts its one empty majority-spin 4f level at or just above the Fermi level, which closes any real gap or makes it far too narrow.", "r²SCAN puts europium's filled 4f states too high, which often closes a gap, and then makes its magnetic order unreliable. In that functional the crystal's electrons nearly fill whole bands, so the real one may well be a semiconductor."]}, "run_times": {"this_property": ["r²SCAN single point with electric field gradients, 2 runs (32 atoms, spin-polarised): 5.6 min (126 k-points) and 6.2 min (264 k-points) on 16 vCPUs (AMD EPYC)."]}}